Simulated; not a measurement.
{"formula": "Ag4Hg3Sn2Se9", "space_group": "P1", "property": "Bader charges", "method": {"name": "r²SCAN+rVV10, with Bader's analysis of the density", "program": "our DFT code", "known_error": "In our tests on over 100 crystals, our DFT code's and VASP's mean charges of an element differed by 0.01 e in the median, and by about 0.3 e at most, in perchlorates, where our DFT code's match a calculation with all the electrons."}, "notes": ["Sites are numbered by element in the order of the structure's list, and are given only where an element's atoms differ by 0.05 e or more.", "A Bader charge is not an oxidation state: in a salt it's usually smaller, and in an alloy it also counts how the atoms share the space.", "Our own script averages the atoms' charges, and gives any maximum of the density on a bond between two like atoms of a non-metal or metalloid to those atoms.", "The values leave out spin–orbit coupling.", "The remaining notes are on the crystal's structure and ground state.", "r²SCAN+rVV10 puts Cu's and Ag's filled d levels too high, so such a compound's gap is typically 0.6 to 1.1 eV too narrow, and can close."], "caution": "The crystal's structure or ground state is in some doubt; see the notes after the results.", "values": {"mean_charges_e": {"Ag": 0.33, "Hg": 0.4, "Sn": 1.25, "Se": -0.56}, "charges_of_unlike_sites_e": {"Se1": -0.44, "Se2": -0.5, "Se3": -0.63, "Se4": -0.62, "Se5": -0.64, "Se6": -0.67, "Se7": -0.55, "Se8": -0.35, "Se9": -0.62}, "mean_basin_volumes_Å3": {"Ag": 22.6, "Hg": 26.0, "Sn": 21.6, "Se": 30.3}}, "structure": {"cell": {"a": 7.378, "b": 7.234, "c": 10.409, "alpha": 93.43, "beta": 89.21, "gamma": 119.06}, "sites": [["Ag", "1a", 0, 0, 0], ["Ag", "1a", 0.0659, 0.6698, 0.2767], ["Ag", "1a", 0.0318, 0.348, 0.6717], ["Ag", "1a", 0.3008, 0.6136, -0.1065], ["Hg", "1a", 0.3139, 0.4265, 0.3386], ["Hg", "1a", 0.8131, 0.8084, 0.5416], ["Hg", "1a", 0.6887, 0.0466, 0.2542], ["Sn", "1a", 0.3714, 1.0151, 0.6146], ["Sn", "1a", 0.6569, 0.3387, -0.0367], ["Se", "1a", -0.0422, 0.3379, 0.4113], ["Se", "1a", 0.0542, 0.0065, 0.729], ["Se", "1a", 0.4078, 0.6944, 0.658], ["Se", "1a", 0.3436, 1.0438, 0.3731], ["Se", "1a", 0.3401, 0.3562, 0.0456], ["Se", "1a", 0.6812, 0.366, 0.7123], ["Se", "1a", 0.6359, -0.0166, 0.0061], ["Se", "1a", 0.6955, 0.6849, 0.3146], ["Se", "1a", 1.0104, 0.649, 0.0267]], "relaxed_in": "r²SCAN+rVV10", "starting_structure": "a calculated one from the Materials Project"}, "ground_state": {"method": "r²SCAN+rVV10", "program": "our DFT code", "energy_above_hull_meV_per_atom": 28, "magnetic_order": "none"}, "notes_on_the_results": {"notes": ["The remaining notes are on the crystal's structure and ground state.", "The crystal's relaxation moved far from the starting structure."]}, "run_times": {"this_property": ["Our DFT code, r²SCAN+rVV10 single point with Bader charges (18 atoms, 90 k-points): 45 s on 16 vCPUs (AMD EPYC)."]}}